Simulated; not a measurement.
{"formula": "KBrO3", "space_group": "R3m", "property": "electronic permittivity and Born charges", "method": {"name": "HSE06 perturbation theory, with the ions held, on the structure from r²SCAN", "program": "dft", "known_error": "In our tests of HSE06 on 19 crystals without moments, the electronic permittivity was typically 2% from the measured one, and at worst 35% too low."}, "notes": ["The indices and the reflectance, at normal incidence, hold well below the gap and above the vibrations, and the polarisability is by Clausius and Mossotti's relation. A single permittivity is a mean over directions, and the single index and the reflectance follow from the mean electronic permittivity. The principal indices are listed lowest first, and the birefringence is their spread.", "Tensors have x along a and y in the plane of a and b, and a Born tensor is that of the atom at its site's listed position, with a row for each direction of the field.", "The structure's stability wasn't tested in HSE06.", "The remaining notes are on the crystal's structure and ground state.", "The gap in r²SCAN is typically 20 to 30% too narrow, by our tests."], "values": {"electronic_permittivity": 2.65, "refractive_index": 1.63, "principal_refractive_indices": [1.54, 1.672, 1.672], "birefringence": 0.132, "reflectance_below_the_gap": 0.057, "electronic_polarisability_Å3_per_formula_unit": 7.18, "electronic_permittivity_tensor": [[2.79, 0, 0], [0, 2.79, 0], [0, 0, 2.37]], "born_charges_e": [{"site": "K", "mean": 1.22, "tensor": [[1.26, 0, 0], [0, 1.26, 0], [0, 0, 1.14]]}, {"site": "Br", "mean": 2.57, "tensor": [[3.01, 0, 0], [0, 3.01, 0], [0, 0, 1.7]]}, {"site": "O", "mean": -1.26, "tensor": [[-1.71, 0.49, 0.62], [0.49, -1.14, -0.36], [0.11, -0.06, -0.95]]}]}, "measured": ["The measured refractive index is 1.678, for light polarised in the basal plane, on a powder (Swanson et al., NBS Circular 539, 1957).", "An index that is measured with visible or near-infrared light lies above its long-wavelength limit, and the more so the nearer the light is to the gap.", "Measured: refractive index 1.54 (rhombohedral, single crystal, at 589 nm, along c)."], "structure": {"cell": {"a": 5.955, "c": 8.268}, "sites": [["K", "3a", 0, 0, 0], ["Br", "3a", 0, 0, 0.4918], ["O", "9b", 0.1468, 0.8532, 0.4081]], "relaxed_in": "r²SCAN", "starting_structure": "a measured one from the Crystallography Open Database"}, "ground_state": {"method": "r²SCAN", "program": "dft", "energy_above_hull_meV_per_atom": 145, "magnetic_order": "none"}, "run_times": {"this_property": ["HSE06 single point (5 atoms, 32 k-points): 6 s on 16 vCPUs (AMD EPYC).", "HSE06 DFPT permittivity and Born charges with their ground state (5 atoms, 32 k-points, further k-points of its own for the field's response): 13 s on 16 vCPUs (AMD EPYC).", "Together these used 5.1 vCPU-minutes."]}}